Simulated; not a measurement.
{"formula": "Ba2IrPtN", "space_group": "P4/mmm", "property": "Bader charges", "method": {"name": "r²SCAN+rVV10, with Bader's analysis of the density", "program": "our DFT code", "known_error": "In our tests on over 100 crystals, our DFT code's and VASP's mean charges of an element differed by 0.01 e in the median, and by about 0.3 e at most, in perchlorates, where our DFT code's match a calculation with all the electrons."}, "notes": ["A Bader charge is not an oxidation state: in a salt it's usually smaller, and in an alloy it also counts how the atoms share the space.", "Our own script averages the atoms' charges, and gives any maximum of the density on a bond between two like atoms of a non-metal or metalloid to those atoms.", "Electrons between the atoms, as in an electride, count as an atom's unless the density has a maximum there.", "The values leave out spin–orbit coupling."], "values": {"mean_charges_e": {"Ba": 1.32, "Ir": -0.1, "Pt": -1.27, "N": -1.27}, "mean_basin_volumes_Å3": {"Ba": 24.5, "Ir": 25.3, "Pt": 34.1, "N": 11.8}}, "structure": {"cell": {"a": 5.681, "c": 3.725}, "sites": [["Ba", "2e", 0, 0.5, 0.5], ["Ir", "1a", 0, 0, 0], ["Pt", "1c", 0.5, 0.5, 0], ["N", "1b", 0, 0, 0.5]], "relaxed_in": "r²SCAN+rVV10", "starting_structure": "a calculated one from the Alexandria database"}, "ground_state": {"method": "r²SCAN+rVV10", "program": "our DFT code", "energy_above_hull_meV_per_atom": 76, "magnetic_order": "none"}, "run_times": {"this_property": ["Our DFT code, r²SCAN+rVV10 single point with Bader charges (5 atoms, 720 k-points): 20 s on 4 vCPUs (AMD EPYC)."]}}